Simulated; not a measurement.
{"formula": "Rh2Pt8Sn", "space_group": "C2/m", "property": "band gap", "method": {"name": "HSE06, without phonons or spin–orbit coupling", "program": "dft", "known_error": "In our tests HSE06 closed several narrow gaps, of up to 0.3 eV, and an optical one of 0.75 eV. A zero can also be false where the real crystal has a lower symmetry."}, "notes": ["The remaining notes are on the crystal's structure and ground state.", "The magnetic orders were compared without spin–orbit coupling, which is strong on Rh, and can change which is lowest.", "r²SCAN can give a metal moments that are too large, or that the real one lacks, and can choose the wrong order."], "structure": {"cell": {"a": 14.255, "b": 3.944, "c": 6.255, "beta": 105.17}, "sites": [["Rh", "4i", 0.275, 0, 0.3677], ["Pt", "4i", 0.0942, 0, 0.4532], ["Pt", "4i", 0.1835, 0, 0.9144], ["Pt", "4i", 0.3611, 0, 0.8107], ["Pt", "4i", 0.4523, 0, 0.275], ["Sn", "2a", 0, 0, 0]], "relaxed_in": "r²SCAN", "starting_structure": "a calculated one from the Alexandria database"}, "values": {"band_gap_eV": 0.0}, "ground_state": {"method": "r²SCAN", "program": "dft", "energy_above_hull_meV_per_atom": 37, "band_gap_eV": 0.0, "band_gap_with_spin_orbit_eV": 0.0, "magnetic_order": "ferromagnetic"}, "notes_on_the_results": {"notes": ["Neither spin has a gap at the Fermi level in HSE06."]}, "run_times": {"this_property": ["HSE06 single point with band energies (11 atoms, 135 k-points, bands at 15 k-points, spin-polarised): 1.8 min on 16 vCPUs (AMD EPYC).", "HSE06 single point (11 atoms, 135 k-points, spin-polarised): 94 s on 16 vCPUs (AMD EPYC).", "Together these used 53 vCPU-minutes."]}}